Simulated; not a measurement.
{"formula": "Ti2V3Fe", "space_group": "R-3m", "property": "electron–phonon coupling and superconductivity", "method": {"name": "An attempt at harmonic phonons and their coupling to the electrons by linear response in r²SCAN, without spin–orbit coupling, and then at the isotropic Eliashberg equations, with an assumed μ* of 0.13, the conventional value (arXiv:cond-mat/9604124), which we take at the phonons' root mean square energy", "program": "dft", "known_error": "In our tests on 39 superconductors it gave 0.3 to 5.5 times the measured transition temperature, and typically 1.3 times, on 20 its λ was typically 1.5 times the value inferred from experiment, and a few metals that hardly superconduct, or don't, got transitions of up to 12 K."}, "notes": ["In our test, V and two compounds of Ni got three to five times their measured transitions, and other crystals that are rich in V, Cr or Ni may too.", "The remaining notes are on the crystal's structure and ground state.", "r²SCAN puts the magnetic metals Cr, Fe and Co too low in energy beside many of their compounds, so one that has been made can seem unstable, most of all where that element is among its competing phases."], "caution": "Some of these results are doubtful; see the notes after them.", "structure": {"cell": {"a": 5.029, "c": 11.535}, "sites": [["Ti", "6c", 0, 0, 0.3749], ["V", "9d", 0.5, 0, 0.5], ["Fe", "3a", 0, 0, 0]], "relaxed_in": "r²SCAN", "starting_structure": "a guess, made by putting other elements into another crystal's structure, and relaxing or resizing it with learned potentials"}, "values": {"electron_phonon_coupling_lambda": null, "superconducting_temperature_K": null}, "ground_state": {"method": "r²SCAN", "program": "dft", "energy_above_hull_meV_per_atom": 10, "magnetic_order": "antiferromagnetic", "kind_of_order_is_decided_in_this_method": false}, "notes_on_the_results": {"notes": ["No value is given. The ground state has moments, which a run in PBEsol didn't keep, and this calculation is of the crystal without them.", "The run's numbers follow all the same. They may be far off.", "The DFT code relaxed the crystal again in r²SCAN, where its volume is 0.1% smaller. Linear response gave its harmonic phonons and their coupling to the electrons, on a mesh that stands for a supercell 12 Å wide. The electrons' smearing of 0.4 eV, with which the phonons were calculated, can hide a weak charge-density wave. For the sums over the Fermi surface, the phonons and their coupling were interpolated onto a much denser mesh.", "Coupling: λ = 0.36, with 0.60 states per eV per atom at r²SCAN's Fermi level. The density of states is averaged over much less than 0.1 eV, and a mean over that range differs from it. The phonons that couple have a logarithmic mean of 21.8 meV and a root mean square of 25.2 meV, so λ⟨ω²⟩ = 228 meV². That product goes inversely as the mass of the atoms that move, so it weighs light atoms most, and compares the strength of scattering only between crystals of like masses. The highest phonon is 49.3 meV.", "Phonons under 23.9 meV give half of λ. By wavevector, the 44% of the zone that couples most strongly gives half. The three lowest of the 18 branches give 37%. By the atoms that move, Ti gives 0.11, V gives 0.19 and Fe gives 0.06.", "Transition: the isotropic Eliashberg equations give 0.15 K with an assumed repulsion of μ* = 0.13 at the phonons' root mean square energy, 0.47 K with 0.10 and none down to 0.1 K with 0.16. McMillan's formula gives 0.18 K, and Allen and Dynes's 0.18 K.", "The anisotropic equations, which let the gap vary over the Fermi surface as it can in a clean crystal, and follow the density of states away from the Fermi level, give 0.19 K. At a quarter of that temperature, the middle 90% of the states at the Fermi level have gaps of 0.015 to 0.038 meV, a spread of 97% of their mean. With a transition under 1 K, that spread is unsure, and isn't among the values.", "The coupling makes the electrons 1 + λ = 1.36 times as heavy, and with that their heat capacity over the temperature is γ = 11.61 mJ/(mol K²) per formula unit. The bands alone give a plasma energy of E = 3.3 eV and a Fermi speed of v = 0.31 × 10⁶ m/s, in the mean over directions. Without defects, the London penetration depth is then ħc√(1 + λ)/E = 70 nm. Mitrović's fit gives a superconducting gap of Δ = 0.023 meV for the isotropic transition, and so a coherence length of ħv/(πΔ(1 + λ)) = 2070 nm.", "With an eighth of the points on the mesh for the Fermi surface, λ comes out within 1%, and the transition within 0.1 K. The full mesh's density of states is within 3% of the converged one. The phonons' own mesh wasn't refined. At q = (0, 0, 1.5) and q = (0.5, 0, 0.5) in the reciprocal axes of the cell that is given, where a distortion would double the primitive cell, the phonons are merely interpolated, so an instability there could be missed.", "The remaining notes are on the crystal's structure and ground state.", "The magnetic order is undecided, since the lowest states are too close to rank with confidence. DFT often gives a metal weak moments that the real one lacks, so this one's may not be real."]}, "run_times": {"this_property": ["r²SCAN single point, 2 runs (6 atoms): 7 s (5×5×5 k-mesh) and 18 s (10×10×10 k-mesh) on 4 vCPUs (Intel Xeon).", "r²SCAN relaxation (6 atoms, 8×8×8 k-mesh, 4 steps): 16 s on 4 vCPUs (Intel Xeon).", "r²SCAN DFPT electron–phonon coupling with its ground state, Boltzmann resistivity and Eliashberg equations (6 atoms, 432 k-points, 16-point q-mesh, 8,192-point fine k- and q-mesh): 18 min on 60 vCPUs (Intel Xeon).", "Together these used 18 vCPU-hours."]}}